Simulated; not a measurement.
{"formula": "LiCl", "space_group": "Fm-3m", "property": "the electronic and static permittivities, Born charges and optical vibrations at Γ", "method": {"name": "a repeat of the dielectric response, starting from the crystal as relaxed in r²SCAN", "program": "VASP 6.6.1", "run_in": "r²SCAN", "the_first_calculation_was_run_in": "r²SCAN", "as_run": ["VASP calculated the response to a field from finite fields, and the vibrations at Γ from displacements in r²SCAN, for the crystal as our DFT code relaxed it."], "by_quantity": ["birefringence: r²SCAN, of the electrons alone, at long wavelengths; in size", "refractive index: r²SCAN, of the electrons alone, at long wavelengths"], "the_first_calculation_in_general": "Perturbation theory gives the electronic permittivity and, except in most magnets, the Born charges. Where it can't take the ground state's functional, another stands in. Harmonic vibrations give the ions' part. Against measurements, r²SCAN's electronic permittivity was typically 5% off (HSE06's 2%), at worst 31% high or 66% low, and the top frequency 3%. Across 120 crystals, r²SCAN's static permittivity was typically 4% off below 20, and 21% above. Our DFT code gives the electrons' response and force constants. A repeat uses VASP. Our own scripts take slopes where runs give only forces or Berry phases, impose symmetry and sum rules, find the modes, and apply Gonze and Lee's formulas.", "caveats": ["VASP's response to a field is on a fixed k-mesh, and unlike our DFT code's has no test of its own error."]}, "notes": ["VASP calculated the response to a field from finite fields, and the vibrations at Γ from displacements in r²SCAN, for the crystal as our DFT code relaxed it.", "VASP's response to a field is on a fixed k-mesh, and unlike our DFT code's has no test of its own error. We set its finite fields up to 2.5 times as strong as those from which VASP warns of tunnelling."], "structure": {"cell": {"a": 5.113}, "sites": [["Li", "4a", 0, 0, 0], ["Cl", "4b", 0.5, 0.5, 0.5]], "relaxed_in": "r²SCAN", "starting_structure": "a measured one from the Crystallography Open Database"}, "values": {"electronic_permittivity": 2.82, "static_permittivity": 12.0, "refractive_index": 1.678, "birefringence": 0, "lowest_optical_vibration_at_Γ_in_cm⁻¹": 194, "highest_vibration_at_Γ_without_the_longitudinal_shift_in_cm⁻¹": 194, "highest_vibration_at_Γ_with_the_longitudinal_shift_in_cm⁻¹": 401}, "notes_on_the_results": {"notes": ["Electronic permittivity ε∞, with the ions held: 2.82. Well below the gap and above the vibrations, the mean gives a refractive index of 1.678.", "Born charges in e, as means over directions: Li +1.17, Cl −1.17.", "Static permittivity, with the ions free and the cell held: 12.0. The ions' part comes from the vibration at 194 cm⁻¹, whose kinetic energy is 84% Li and 16% Cl.", "Optical vibrations at Γ, without the longitudinal shift, in cm⁻¹: 194* (×3). Those marked * are infrared-active. With the field that a long polar wave brings, the highest frequency in any direction is 401 cm⁻¹."]}, "run_times": {"this_calculation": ["VASP, r²SCAN finite-field permittivity and Born charges with their ground state (2 atoms, 5×5×5 k-mesh): 5.0 min on 16 vCPUs (AMD EPYC).", "VASP, r²SCAN forces in one displaced cell for Γ phonons, 4 runs (2 atoms, 7×7×7 k-mesh): 16 to 29 s each on 16 vCPUs (AMD EPYC), summing to 83 s.", "Together these used 1.7 vCPU-hours."]}}